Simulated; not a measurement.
{"material": "I4/m Hf₅Te₄(110) on P4/mmm NbIr(100)", "family": "joints between two conductors", "design": {"substrate": "NbIr", "film": "Hf5Te4", "fit": 1}, "method": "One abrupt interface between two stoichiometric slabs in vacuum, at 0 K, with the film strained to the substrate. Indices are on the axes of each space group's standard setting. Each crystal was relaxed beforehand in r²SCAN+rVV10 in VASP. The learned potential PET-MAD ranked its faces and endings, and with D3 chose the arrangement, and but for magnetic metals and some other magnets set the film's thinning and inner displacements and each slab's far face, which DFT holds as they are. r²SCAN+rVV10 in our DFT code (PAW, 480 eV, dipole correction) relaxed up to 6 Å on each side of the interface, and the same atoms of each slab alone, for up to three pairs of endings. The values are those of the pair with the highest work of separation less the cost of its two cuts, which is the potential's less what the bare slabs gain in DFT.", "check_against_measurements": {"summary": "The works were compared with published values for 30 pairs. The 6 pairs of solid elements, whose values rest on estimated surface energies, were 0.27 J/m² off (root mean square), but the 24 of a metal on a carbide, nitride or boride, mostly measured as liquid drops and then raised by 28% (the median by which the solid metals' calculated surface energies exceed their liquids' measured surface tensions), were 1.3 J/m² too high on average, and their differences hardly beat predicting none (1.15 against 1.26 J/m²). The work functions of 41 faces, nearly all of elements, were 0.31 eV off, and 0.11 eV too low on average. Works between other compounds, and the distance, are unchecked. About a fifth of the library was added after this comparison: most of its magnets, ordered alloys and semimetals, every crystal of over 24 atoms, and those with Pr, Nd or a noble gas.", "properties": {"work of separation": {"bar": "missed, with an error in a change of 1.18 J/m², against a bar of 0.45 and 1.44 for predicting no change", "least_change_taken_as_resolved": "1.45 J/m²"}, "contact potential": {"bar": "missed, with an error in a change of 0.41 eV, against a bar of 0.30 and 0.82 for predicting no change", "least_change_taken_as_resolved": "0.45 eV"}}}, "warnings": ["Nothing tests how far the two crystals would react in time, or whether this interface could be grown. Other faces, endings or oxygen contents can give very different values."], "substrate": {"formula": "NbIr", "space_group": "P4/mmm", "lattice_lengths_A": [2.853, 2.853, 3.857], "face": "(100)", "cells_in_the_ending": 1, "outer_planes_before_relaxing": "Ir, Nb at 1.4 Å, Ir at 2.9 Å", "on_the_relaxed_bare_face": "each element's outermost atom lies at a depth of 0.0 Å for Ir and 1.1 Å for Nb", "bare_work_function_eV": 4.54}, "film": {"formula": "Hf5Te4", "space_group": "I4/m", "lattice_lengths_A": [10.664, 10.664, 3.773], "face": "(110)", "cells_in_the_ending": 1, "outer_planes_before_relaxing": "HfTe, Te at 0.8 Å, Hf at 2.1 Å, Hf at 2.5 Å", "on_the_relaxed_bare_face": "each element's outermost atom lies at a depth of 0.0 Å for Te and 0.5 Å for Hf", "note": "The lattice lengths are the unstrained crystal's, and the bare levels the strained film's.", "bare_work_function_eV": 3.56}, "fit": "3 cells of Hf₅Te₄(110) on 8 of NbIr(100), with [1-1-3] along [011], in 88.0 Å² and 134 atoms; the film is strained by +2.3% and +0.8% in the plane and −0.9% along its normal", "values": {"work_of_separation_J_per_m2": 2.83, "shortest_distance_across_A": 2.57, "contact_potential_eV": -0.97}, "standard_errors": {}, "definitions": {"work_of_separation_J_per_m2": "The energy to part the interface into two relaxed slabs, with the film still strained.", "shortest_distance_across_A": "The shortest distance between an atom of the substrate and one of the film.", "contact_potential_eV": "The film's work function less the substrate's, on the bare faces that join."}, "search": ["the learned potential PET-MAD, with D3's dispersion, relaxed 32 placings of 2 pairs of endings, and has a work of separation of 2.99 J/m² for this one", "NbIr ends, before relaxing and in one cell of its face, in Ir, Nb at 1.4 Å, Ir at 2.9 Å", "Hf₅Te₄ ends, before relaxing and in one cell of its face, in HfTe, Te at 0.8 Å, Hf at 2.1 Å, Hf at 2.5 Å", "NbIr's (100) is (110) on the fcc-like axes that are often used for it"], "other_endings": ["in the same DFT with NbIr ending in Nb, Ir at 1.4 Å, Nb at 2.9 Å, which ranks 0.73 J/m² behind: contact potential −0.32 eV and work of separation 2.10 J/m², with a bare work function of 3.88 eV for NbIr and Te–Nb nearest across (its joined cell's furthest atom, of Hf, moved 0.44 Å)"], "bonding": "shortest distance across 2.57 Å (Te–Ir, the film's atom first); contacts within 1.17 times their covalent radii and 0.7 Å of both atoms' shortest: Te–Ir 9.1 per nm² at 2.57–2.85 Å, Hf–Ir 13.6 per nm² at 2.76–3.09 Å, Hf–Nb 3.4 per nm² at 3.21–3.35 Å", "structure": {"cell_A": [[5.706, 7.714, 0.0], [-5.706, 7.714, 0.0], [0.0, 0.0, 40.32]], "symbols": "Nb Ir Nb Ir Nb Ir Nb Ir Nb Ir Nb Ir Nb Ir Nb Ir Nb Ir Nb Ir Nb Ir Nb Ir Nb Ir Nb Ir Nb Ir Nb Ir Nb Ir Nb Ir Nb Ir Nb Ir Nb Ir Nb Ir Nb Ir Nb Ir Nb Ir Nb Ir Nb Ir Nb Ir Nb Ir Nb Ir Nb Ir Nb Ir Nb Ir Nb Ir Nb Ir Nb Ir Nb Ir Nb Ir Nb Ir Nb Ir Te Hf Te Hf Hf Hf Te Hf Te Te Hf Te Hf Hf Hf Te Hf Te Te Hf Te Hf Hf Hf Te Hf Te Te Hf Te Hf Hf Hf Te Hf Te Te Hf Te Hf Hf Hf Te Hf Te Te Hf Te Hf Hf Hf Te Hf Te", "substrate_atoms": 80, "positions_from_the_learned_potential_A": [[-2.85, 3.86, 6.58], [-1.43, 5.79, 7.78], [-2.85, 3.86, 9.3], [-1.43, 5.79, 10.72], [-2.85, 3.86, 12.14], [-1.43, 5.79, 13.56], [-2.85, 3.87, 15.04], [-1.43, 5.9, 16.42], [-2.85, 3.87, 17.87], [-1.47, 5.82, 19.12], [-2.85, 7.72, 6.58], [-1.43, 9.64, 7.78], [-2.85, 7.72, 9.3], [-1.43, 9.64, 10.72], [-2.85, 7.71, 12.14], [-1.43, 9.64, 13.56], [-2.85, 7.73, 15.0], [-1.4, 9.57, 16.47], [-2.84, 8.0, 18.12], [-1.37, 9.98, 19.35], [-0.0, 0.0, 6.58], [-4.28, 9.64, 7.78], [0.0, 0.0, 9.3], [-4.28, 9.64, 10.72], [0.0, 0.0, 12.14], [1.43, 1.93, 13.56], [5.68, 7.71, 15.0], [-4.3, 9.57, 16.47], [5.64, 7.76, 18.08], [1.38, 2.27, 19.35], [-0.0, 3.86, 6.58], [1.43, 5.79, 7.78], [0.0, 3.86, 9.3], [1.43, 5.79, 10.72], [0.0, 3.86, 12.14], [1.43, 5.79, 13.56], [-0.03, 3.86, 14.97], [1.42, 5.79, 16.42], [-0.17, 3.82, 17.77], [1.37, 5.46, 19.17], [-0.0, 7.72, 6.58], [1.43, 9.64, 7.78], [0.0, 7.72, 9.3], [1.43, 9.64, 10.72], [0.0, 7.71, 12.14], [1.43, 9.64, 13.56], [0.02, 7.71, 15.01], [1.45, 9.53, 16.45], [0.07, 7.75, 18.08], [1.5, 9.69, 19.25], [-0.0, 11.57, 6.58], [-4.28, 5.79, 7.78], [0.0, 11.57, 9.3], [1.43, 13.5, 10.72], [0.0, 11.57, 12.14], [-4.28, 5.79, 13.56], [0.03, 11.58, 14.97], [-4.27, 5.91, 16.42], [0.18, 11.54, 17.77], [-4.23, 5.83, 19.12], [2.85, 3.86, 6.58], [-1.43, 13.5, 7.78], [2.85, 3.86, 9.3], [-1.43, 13.5, 10.72], [2.85, 3.86, 12.14], [4.28, 5.79, 13.56], [-2.85, 11.56, 14.93], [-1.41, 13.51, 16.42], [-2.85, 11.52, 17.74], [-1.36, 13.19, 19.17], [2.85, 7.72, 6.58], [-1.43, 1.93, 7.78], [2.85, 7.72, 9.3], [4.28, 9.64, 10.72], [2.85, 7.71, 12.14], [-1.43, 1.93, 13.56], [2.85, 7.68, 15.01], [4.26, 9.53, 16.45], [2.85, 7.55, 18.02], [4.22, 9.69, 19.25], [-0.94, 2.74, 33.74], [-0.94, 12.6, 33.29], [2.87, 7.05, 33.01], [2.87, 9.63, 31.68], [0.96, 12.13, 31.14], [4.77, 6.92, 30.78], [-0.94, 1.84, 29.47], [-2.84, 3.98, 28.82], [2.87, 6.2, 28.69], [2.87, 10.36, 26.24], [2.87, 4.86, 26.11], [4.79, 7.02, 25.58], [-0.95, 1.95, 24.13], [-0.95, 12.12, 23.74], [2.86, 7.13, 23.47], [2.86, 9.66, 21.73], [-0.66, 3.96, 21.01], [4.71, 6.42, 21.52], [-2.84, 10.46, 33.74], [-2.84, 4.89, 33.29], [-4.74, 7.05, 33.01], [0.96, 1.92, 31.68], [-0.94, 4.42, 31.14], [-2.84, 6.92, 30.78], [-2.84, 9.55, 29.47], [0.96, 3.98, 28.82], [0.96, 13.91, 28.69], [0.96, 2.65, 26.24], [0.96, 12.58, 26.11], [-2.84, 7.0, 25.59], [-2.84, 9.62, 24.2], [-2.84, 4.37, 23.69], [-4.7, 6.95, 23.42], [1.04, 1.77, 22.0], [2.86, 4.0, 21.11], [-2.84, 6.1, 21.36], [0.96, 10.46, 33.74], [0.96, 4.89, 33.29], [-0.94, 7.05, 33.01], [-0.94, 9.63, 31.68], [2.86, 4.42, 31.14], [0.96, 6.92, 30.78], [0.96, 9.55, 29.47], [-0.94, 11.69, 28.82], [-0.94, 6.2, 28.69], [-0.94, 10.36, 26.24], [-0.94, 4.86, 26.11], [0.94, 7.03, 25.58], [0.98, 9.67, 24.13], [0.98, 4.41, 23.74], [-0.98, 6.95, 23.42], [-1.02, 9.49, 22.0], [0.68, 11.67, 21.01], [1.02, 6.43, 21.52]], "relaxed_positions_A": [[-2.85, 3.86, 6.58], [-1.43, 5.79, 7.78], [-2.85, 3.86, 9.3], [-1.43, 5.79, 10.72], [-2.85, 3.86, 12.14], [-1.43, 5.79, 13.56], [-2.85, 3.88, 15.01], [-1.42, 5.9, 16.4], [-2.85, 3.87, 17.88], [-1.47, 5.84, 19.09], [-2.85, 7.72, 6.58], [-1.43, 9.64, 7.78], [-2.85, 7.72, 9.3], [-1.43, 9.64, 10.72], [-2.85, 7.71, 12.14], [-1.43, 9.64, 13.56], [-2.85, 7.72, 14.99], [-1.41, 9.55, 16.47], [-2.85, 8.02, 18.14], [-1.37, 9.99, 19.33], [-0.0, 0.0, 6.58], [-4.28, 9.64, 7.78], [0.0, 0.0, 9.3], [-4.28, 9.64, 10.72], [0.0, 0.0, 12.14], [1.43, 1.93, 13.56], [5.66, 7.71, 14.98], [-4.29, 9.55, 16.47], [5.61, 7.77, 18.1], [1.38, 2.27, 19.33], [-0.0, 3.86, 6.58], [1.43, 5.79, 7.78], [0.0, 3.86, 9.3], [1.43, 5.79, 10.72], [0.0, 3.86, 12.14], [1.43, 5.79, 13.56], [-0.04, 3.86, 14.97], [1.42, 5.8, 16.41], [-0.18, 3.83, 17.77], [1.38, 5.48, 19.16], [-0.0, 7.72, 6.58], [1.43, 9.64, 7.78], [0.0, 7.72, 9.3], [1.43, 9.64, 10.72], [0.0, 7.71, 12.14], [1.43, 9.64, 13.56], [0.05, 7.71, 14.99], [1.44, 9.56, 16.44], [0.1, 7.77, 18.1], [1.5, 9.69, 19.24], [-0.0, 11.57, 6.58], [-4.28, 5.79, 7.78], [0.0, 11.57, 9.3], [1.43, 13.5, 10.72], [0.0, 11.57, 12.14], [-4.28, 5.79, 13.56], [0.04, 11.58, 14.97], [-4.28, 5.91, 16.4], [0.19, 11.55, 17.77], [-4.23, 5.84, 19.09], [2.85, 3.86, 6.58], [-1.43, 13.5, 7.78], [2.85, 3.86, 9.3], [-1.43, 13.5, 10.72], [2.85, 3.86, 12.14], [4.28, 5.79, 13.56], [-2.85, 11.57, 14.94], [-1.42, 13.52, 16.41], [-2.85, 11.52, 17.73], [-1.37, 13.2, 19.16], [2.85, 7.72, 6.58], [-1.43, 1.93, 7.78], [2.85, 7.72, 9.3], [4.28, 9.64, 10.72], [2.85, 7.71, 12.14], [-1.43, 1.93, 13.56], [2.85, 7.7, 14.97], [4.27, 9.56, 16.44], [2.85, 7.54, 18.01], [4.21, 9.69, 19.24], [-0.95, 2.75, 33.76], [-0.95, 12.61, 33.31], [2.86, 7.05, 33.04], [2.86, 9.64, 31.7], [0.95, 12.14, 31.16], [4.76, 6.92, 30.8], [-0.94, 1.84, 29.49], [-2.85, 3.99, 28.84], [2.86, 6.2, 28.71], [2.86, 10.37, 26.27], [2.86, 4.87, 26.14], [4.79, 7.02, 25.58], [-0.98, 1.96, 24.13], [-0.96, 12.13, 23.74], [2.86, 7.12, 23.49], [2.86, 9.69, 21.74], [-0.63, 3.96, 20.95], [4.7, 6.41, 21.53], [-2.85, 10.46, 33.76], [-2.85, 4.89, 33.31], [-4.75, 7.05, 33.04], [0.96, 1.92, 31.7], [-0.95, 4.43, 31.16], [-2.85, 6.92, 30.8], [-2.85, 9.56, 29.49], [0.96, 3.99, 28.84], [0.96, 13.92, 28.71], [0.96, 2.65, 26.27], [0.96, 12.58, 26.14], [-2.85, 7.01, 25.61], [-2.85, 9.62, 24.22], [-2.85, 4.38, 23.69], [-4.68, 6.97, 23.42], [1.02, 1.8, 22.03], [2.86, 3.98, 21.08], [-2.85, 6.07, 21.34], [0.96, 10.46, 33.76], [0.95, 4.89, 33.31], [-0.95, 7.05, 33.04], [-0.94, 9.64, 31.7], [2.85, 4.43, 31.16], [0.96, 6.92, 30.8], [0.96, 9.56, 29.49], [-0.94, 11.7, 28.84], [-0.94, 6.2, 28.71], [-0.94, 10.37, 26.27], [-0.94, 4.87, 26.14], [0.93, 7.02, 25.58], [0.99, 9.68, 24.13], [0.97, 4.42, 23.74], [-1.01, 6.97, 23.42], [-1.01, 9.52, 22.03], [0.64, 11.68, 20.95], [1.01, 6.41, 21.53]], "largest_force_eV_per_A": 0.041}, "run_times": ["structure search with the learned potential PET-MAD and D3 (134 atoms): 212 s on 16 vCPUs (Intel Xeon).", "r²SCAN+rVV10 relaxation of a slab in our DFT code, 5 runs (54 to 134 atoms): 62 to 406 s each on 16 vCPUs (Intel Xeon).", "r²SCAN+rVV10 single point of a slab in our DFT code, 2 runs (134 atoms): 296 to 435 s each on 60 vCPUs (AMD EPYC, Intel Xeon).", "r²SCAN+rVV10 single point of a slab in our DFT code, 3 runs (54 to 80 atoms): 77 to 283 s each on 16 vCPUs (Intel Xeon)."]}